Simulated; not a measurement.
{"formula": "RhCu5Au4", "space_group": "P4/mmm", "property": "magnetic ground state among collinear orders", "method": {"name": "r²SCAN", "program": "dft", "known_error": "On metals with no moment on V to Ni or in an f shell in our tests, it told rightly whether a magnet has a net moment or is an antiferromagnet in 4 of 7, gave moments to 7 of 18 that have no magnetic order, and made weak magnets' moments several times too large. Its competing phases and elements may have used any of our builds. Put on one zero, their energies agreed within 0.13 meV per atom in nine of ten, but about one magnetic run in fifty ended in another state."}, "notes": ["The moments are spins alone, and a site's is that within a sphere whose radius is about 0.4 of its atom's shortest bond.", "A label such as Cu2 counts that element's sites, in the structure's order.", "The values with spin–orbit coupling rest on a further run, with no atom moved and the spins started along c. All the others leave it out.", "The magnetic orders were compared without spin–orbit coupling, which is strong on Rh, and can change which is lowest.", "r²SCAN can give a metal moments that are too large, or that the real one lacks, and can choose the wrong order."], "caution": "Some of these results are doubtful; see the notes after them.", "structure": {"cell": {"a": 2.826, "c": 17.736}, "sites": [["Rh", "1a", 0, 0, 0], ["Cu", "1d", 0.5, 0.5, 0.5], ["Cu", "2h", 0.5, 0.5, 0.0916], ["Cu", "2h", 0.5, 0.5, 0.2953], ["Au", "2g", 0, 0, 0.1932], ["Au", "2g", 0, 0, 0.3978]], "relaxed_in": "r²SCAN", "starting_structure": "a calculated one from the Alexandria database"}, "values": {"magnetic_order": "antiferromagnetic", "kind_of_order_is_decided_in_this_method": false, "net_moment_μB_per_formula_unit": 0.0, "site_moments_μB": {"Rh": [0.53, -0.53], "Cu2": [0.06, -0.06]}, "with_spin_orbit": {"sizes_of_spin_moments_μB": {"Rh": 0.52}}, "without_it_on_the_same_k_points": {"sizes_of_spin_moments_μB": {"Rh": 0.54}}, "list_of_orders": [{"order": "the ground state's order (spins opposed in none of the Rh–Rh pairs at 2.84 Å and all at 17.60 Å)", "energy_meV_per_magnetic_atom": -3.9}, {"order": "parallel spins", "energy_meV_per_magnetic_atom": 0}, {"order": "spins opposed in 1/4 of the Rh–Rh pairs at 2.84 Å and all at 17.60 Å (0.3 μB on Rh)", "energy_meV_per_magnetic_atom": 9.4}, {"order": "no moments", "energy_meV_per_magnetic_atom": 15.0}]}, "ground_state": {"method": "r²SCAN", "program": "dft", "energy_above_hull_meV_per_atom": 29}, "notes_on_the_results": {"notes": ["By their coarse meshes of k-points, the list's energies can be several meV off.", "The magnetic order is undecided, since the lowest states are too close to rank with confidence. One of them has a net moment of 0.6 μB per formula unit, and the values are for another. Spins are parallel out to 17.19 Å, and opposed in all of the Rh–Rh pairs at 17.74 Å and in none at 17.87 Å. The spins form alternating (001) layers, 17.7 Å apart.", "This is the lowest state found from 13 collinear starts. The list's distances and energies, per Rh, are from rougher runs with fewer k-points, on the structure relaxed from parallel spins. With the two compared states relaxed and with the full k-points, this state lies 2.7 meV per Rh below parallel spins."]}}